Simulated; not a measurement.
{"formula": "Sr2Rh3Sn5", "space_group": "Ibam", "property": "electric field gradients and quadrupole couplings", "method": {"name": "r²SCAN", "program": "dft", "known_error": "In our tests on 74 crystals, 83 quadrupole couplings of various elements lay typically 10% from the measured ones, and within 25% four times in five, though small ones can be far off."}, "notes": ["The gradients are for atoms at rest. Vzz is the tensor's principal value of largest size. A coupling is the size of eQVzz/h, for the isotope's tabulated quadrupole moment Q (Stone, IAEA, INDC(NDS)-0833, 2021). A site's number counts its element's sites in the structure's order.", "Spin–orbit coupling is left out, which can move the gradients at and beside Sn. In our tests it moved some heavy elements' by next to nothing, and Bi's in Bi₂Se₃ by over half."], "structure": {"cell": {"a": 10.938, "b": 13.292, "c": 6.332}, "sites": [["Sr", "8j", 0.2277, 0.3542, 0], ["Rh", "4a", 0, 0, 0.25], ["Rh", "8j", 0.099, 0.64, 0], ["Sn", "4b", 0.5, 0, 0.25], ["Sn", "8g", 0, 0.2189, 0.25], ["Sn", "8j", 0.1702, 0.0856, 0]], "relaxed_in": "r²SCAN", "starting_structure": "a calculated one from the Alexandria database"}, "values": {"sites": {"Sr": {"Vzz_1e21_V_per_m2": 1.53, "asymmetry": 0.3, "Vzz_axis": "towards a neighbouring Sn", "isotope": "87Sr", "quadrupole_coupling_size_MHz": 11.3, "highest_NQR_line_MHz": 1.87}, "Rh1": {"Vzz_1e21_V_per_m2": -4.24, "asymmetry": 0.01}, "Rh2": {"Vzz_1e21_V_per_m2": -3.5, "asymmetry": 0.44}, "Sn1": {"Vzz_1e21_V_per_m2": -15.7, "asymmetry": 0.05}, "Sn2": {"Vzz_1e21_V_per_m2": 10.9, "asymmetry": 0.42}, "Sn3": {"Vzz_1e21_V_per_m2": -19.9, "asymmetry": 0.24}}}, "ground_state": {"method": "r²SCAN", "program": "dft", "energy_above_hull_meV_per_atom": 19, "magnetic_order": "none"}, "notes_on_the_results": {"notes": ["At Rh1, Rh2, Sn1, Sn2 and Sn3, a coarser mesh of k-points may change the gradient by up to a quarter, or by 0.04 × 10²¹ V/m² where it is small."]}, "run_times": {"this_property": ["r²SCAN single point with electric field gradients, 2 runs (20 atoms): 12 s (256 k-points) and 20 s (432 k-points) on 16 vCPUs (AMD EPYC)."]}}